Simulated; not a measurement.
{"formula": "Rb2AuTaSe4", "space_group": "Fddd", "property": "relaxed structure and formation energy", "method": {"name": "r²SCAN+rVV10", "program": "dft"}, "notes": ["A learned potential took the relaxation's first steps, and DFT finished it. No distortion of lower symmetry was looked for, except any that an order of spins or orbitals brings, so the crystal may be unstable against one.", "The values with spin–orbit coupling rest on a further run, with no atom moved. All the others leave it out.", "The hull is built from a list of measured and predicted phases of these elements, in the same method. Most of those were relaxed by a learned potential and then loosely by DFT, which in a few left the potential's cell as it was.", "In our tests the cohesive energies of 22 transition metals missed by 0.4 eV per atom on average, and a compound carries its elements' errors in proportion.", "The formation energy is relative to bcc Rb, fcc Au, bcc Ta and trigonal Se.", "Our list of phases has no other structure of this formula, so none was compared.", "The gap in r²SCAN+rVV10 is typically 20 to 30% too narrow, by our tests."], "structure": {"origin_choice": 2, "cell": {"a": 5.951, "b": 13.871, "c": 24.196}, "sites": [["Rb", "16g", 0.125, 0.125, 0.4427], ["Au", "8a", 0.125, 0.125, 0.125], ["Ta", "8b", 0.125, 0.125, 0.625], ["Se", "32h", 0.0977, 0.2713, 0.934]], "relaxed_in": "r²SCAN+rVV10", "before_relaxation": {"source": "a guess, made by putting other elements into another crystal's structure, and relaxing or resizing it with learned potentials", "space_group": "Fddd", "origin_choice": 2, "cell": {"a": 5.982, "b": 14.14, "c": 24.729}, "sites": [["Rb", "16g", 0.125, 0.125, 0.4436], ["Au", "8a", 0.125, 0.125, 0.125], ["Ta", "8b", 0.125, 0.125, 0.625], ["Se", "32h", 0.0986, 0.2734, 0.9326]]}}, "values": {"formation_energy_eV_per_atom": -1.036, "energy_above_hull_meV_per_atom": 3, "cohesive_energy_eV_per_atom": 4.11, "band_gap_eV": 2.17, "gap_is_direct": true, "least_direct_gap_eV": 2.17, "density_g_per_cm3": 5.75, "volume_Å3_per_atom": 31.21, "magnetic_order": "none", "formation_energy_with_spin_orbit_eV_per_atom": -1.033, "band_gap_with_spin_orbit_eV": 2.13, "least_direct_gap_with_spin_orbit_eV": 2.13, "dimensions_of_bonding": 3, "is_polar": false, "nearest_neighbours_Å": {"Ta–Se": 2.42, "Au–Se": 2.61, "Rb–Se": 3.47}, "neighbours": {"Rb": "8 Se at 3.47 to 3.74 Å", "Au": "4 Se at 2.61 Å and 2 Ta at 2.98 Å [AuSe₄ tetrahedron, angles 102 to 114°]", "Ta": "4 Se at 2.42 Å and 2 Au at 2.98 Å [TaSe₄ tetrahedron, angles 107 to 114°]", "Se": "1 Ta at 2.42 Å, 1 Au at 2.61 Å (Ta–Se–Au 72°) and 4 Rb at 3.47 to 3.74 Å"}, "lowest_mixture_of_other_formulas": [{"formula": "Rb3TaSe4", "space_group": "Pnma", "share_of_atoms": 0.5, "formation_energy_eV_per_atom": -1.35, "structure_is_by_analogy": true}, {"formula": "RbTaSe3", "space_group": "Cmc2_1", "share_of_atoms": 0.312, "formation_energy_eV_per_atom": -1.128, "structure_is_by_analogy": true}, {"formula": "AuSe", "space_group": "C2/m", "share_of_atoms": 0.125, "formation_energy_eV_per_atom": -0.088, "structure_is_from": "the Materials Project"}, {"formula": "Au", "share_of_atoms": 0.062}], "energy_above_that_mixture_meV_per_atom": 3}, "notes_on_the_results": {"notes": ["Through its 4 Se, Au shares edges with 2 Ta. Through its 4 Se, Ta shares edges with 2 Au. That count leaves out Rb.", "The relaxed crystal is itself among the listed phases, one built by analogy with a form of Rb₂CuTaSe₄.", "No moments survive from a start with parallel spins.", "The band gap is direct, at a point near k = (0.49, 0, 0). Here k is in the reciprocal axes of the conventional cell."], "on_the_method": {"known_error": "On compounds with a large volume per atom in our tests, it missed measured formation enthalpies by 0.06 eV per atom and volumes by 1.7% on average. Its competing phases and elements may have used any of our builds. Put on one zero, their energies agreed within 0.13 meV per atom in nine of ten, but about one magnetic run in fifty ended in another state."}}, "run_times": {"relaxation_and_ground_state": ["The learned potential PET-MAD, first guess at the structure, which DFT may not use (16 atoms): 13 s on 4 vCPUs (Intel Xeon).", "r²SCAN+rVV10 single point, 2 runs (16 atoms): 10 s (15 k-points) and 31 s (20 k-points, spin-polarised) on 4 vCPUs (Intel Xeon).", "r²SCAN+rVV10 single point (16 atoms, 80 k-points): 11 s on 16 vCPUs (Intel Xeon).", "r²SCAN+rVV10 relaxation (16 atoms, 20 k-points, 5 steps): 10 s on 16 vCPUs (Intel Xeon).", "r²SCAN+rVV10 single point with band energies, 3 runs (16 atoms, 20 k-points): from 10 s (bands at 36 k-points) to 23 s (bands at 73 k-points) on 16 vCPUs (Intel Xeon), summing to 45 s.", "r²SCAN+rVV10+SOC single point with band energies (16 atoms, 15 k-points, bands at 11 k-points): 34 s on 16 vCPUs (Intel Xeon).", "Together these used 30 vCPU-minutes."]}}